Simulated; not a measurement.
{"formula": "C4H7N3O5S", "space_group": "Cc", "property": "refractive index and optical absorption", "method": {"name": "r²SCAN+rVV10 by independent particles, moved to HSE06's gap, without excitons, local fields, phonons or spin–orbit coupling", "program": "dft", "known_error": "In our tests on three crystals of molecules or rare-gas atoms the refractive index was 6 to 9% too high, partly because their relaxed cells are denser than the measured ones."}, "notes": ["Local fields, which are strong in a molecule or a molecular ion, would lower the index most along its bonds, and can halve the birefringence, though they hardly changed a carbonate's.", "The onsets rest on HSE06's gap, which is too narrow in such crystals, and leave out excitons, which lower a real edge and so take back much of that error, or reverse it. In our two tests, that gap lay 0.3 and 0.4 eV above the measured edge of absorption.", "The remaining notes are on the crystal's structure and ground state.", "In a crystal of molecules, the gap in r²SCAN+rVV10 was typically 35 to 45% narrower than by G₀W₀ in our tests."], "values": {"refractive_index_at_long_wavelengths": 1.69, "electronic_permittivity": 2.87, "refractive_index_at_589_nm": 1.73, "refractive_index_at_589_nm_by_polarisation": {"at 34° from c": 1.49, "along b": 1.76, "at 54° from a": 1.9}, "birefringence_at_long_wavelengths": 0.365, "birefringence_at_589_nm": 0.412, "abbe_number": 28, "onset_of_direct_absorption_at_1_per_μm_eV": 4.82, "onset_above_band_gap_eV": 0.02, "onset_of_direct_absorption_at_10_per_μm_eV": 4.82, "direct_absorption_at_589_nm_per_μm": 0, "efficiency_of_an_ideal_solar_cell_0.5_μm_thick_by_direct_absorption_percent": 0.0}, "structure": {"cell": {"a": 14.46, "b": 7.408, "c": 7.352, "beta": 110.24}, "sites": [["C", "4a", 0, 0.0504, 0], ["C", "4a", 0.0288, 0.3674, 0.0244], ["C", "4a", 0.3899, 0.2468, 0.2689], ["C", "4a", 0.4476, 0.0981, 0.3672], ["H", "4a", 0.0776, 0.4714, 0.1081], ["H", "4a", 0.1155, 0.1707, 0.2097], ["H", "4a", 0.1222, 0.1827, 0.6545], ["H", "4a", 0.2732, 0.3445, 0.0443], ["H", "4a", 0.2865, 0.1108, 0.0513], ["H", "4a", 0.3817, 0.4703, 0.7733], ["H", "4a", 0.4263, 0.0382, 0.8173], ["O", "4a", 0.0203, 0.1069, 0.556], ["O", "4a", 0.1881, 0.2464, 0.711], ["O", "4a", 0.2028, 0.4273, 0.4429], ["O", "4a", 0.2121, 0.1004, 0.4337], ["O", "4a", 0.3438, 0.272, 0.6685], ["N", "4a", 0.0547, 0.1959, 0.0882], ["N", "4a", 0.3114, 0.2332, 0.1119], ["N", "4a", 0.4185, 0.4142, 0.3427], ["S", "4a", 0.2386, 0.2633, 0.5546]], "relaxed_in": "r²SCAN+rVV10", "starting_structure": "a measured one from the Crystallography Open Database"}, "ground_state": {"method": "r²SCAN+rVV10", "program": "dft", "energy_above_hull_meV_per_atom": 96, "magnetic_order": "none"}, "notes_on_the_results": {"notes": ["Every transition is moved up by 0.86 eV, which makes the least direct gap 4.82 eV, as in HSE06. That is also its band gap, to within 0.02 eV.", "The transition across r²SCAN+rVV10's least direct gap, at Γ, is allowed: its Kane energy 2|p|²/m is 1.57 eV, as a mean over polarisations.", "The polarisations' onsets lie close together: their spread, from where one reaches 1 per μm to where all do, is 0.03 eV.", "Up to 12 eV, the mean ε₂, smoothed by 0.1 eV, has 6 peaks, of which the lowest in energy and the most prominent are 4.4 at 5.0 eV, 2.8 at 6.1 eV, 2.2 at 7.3 eV and 2.5 at 10.9 eV."]}, "run_times": {"this_property": ["HSE06 single point with band energies (40 atoms, 16 k-points, bands at 5 k-points): 21 s on 16 vCPUs (AMD EPYC).", "r²SCAN+rVV10 single point with independent-particle optics (40 atoms, 48 k-points, 167 bands, k·p interpolation between the k-points): 28 s on 16 vCPUs (AMD EPYC).", "r²SCAN+rVV10 single point with independent-particle optics (40 atoms, 48 k-points, 1 k-point for the optics, 60 empty bands): 29 s on 16 vCPUs (Intel Xeon).", "Together these used 21 vCPU-minutes."]}}